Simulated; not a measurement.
{"formula": "Ac2SeO6", "space_group": "Fm-3m", "property": "Bader charges", "method": {"name": "r²SCAN, with Bader's analysis of the density", "program": "our DFT code", "known_error": "In our tests on over 100 crystals, our DFT code's and VASP's mean charges of an element differed by 0.01 e in the median, and by about 0.3 e at most, in perchlorates, where our DFT code's match a calculation with all the electrons."}, "notes": ["A Bader charge is not an oxidation state: in a salt it's usually smaller, and in an alloy it also counts how the atoms share the space.", "Our own script averages the atoms' charges, and gives any maximum of the density on a bond between two like atoms of a non-metal or metalloid to those atoms.", "The values leave out spin–orbit coupling.", "The remaining notes are on the crystal's structure and ground state.", "The gap in r²SCAN is typically 20 to 30% too narrow, by our tests."], "caution": "The crystal's structure or ground state is in some doubt; see the notes after the results.", "values": {"mean_charges_e": {"Ac": 2.33, "Se": 2.85, "O": -1.25}, "mean_basin_volumes_Å3": {"Ac": 20.0, "Se": 6.0, "O": 12.5}}, "structure": {"cell": {"a": 7.849}, "sites": [["Ac", "8c", 0.25, 0.25, 0.25], ["Se", "4a", 0, 0, 0], ["O", "24e", 0.2291, 0, 0]], "relaxed_in": "r²SCAN", "starting_structure": "a calculated one from the Alexandria database"}, "ground_state": {"method": "r²SCAN", "program": "our DFT code", "energy_above_hull_meV_per_atom": 37, "magnetic_order": "none"}, "notes_on_the_results": {"notes": ["The remaining notes are on the crystal's structure and ground state.", "The crystal's relaxation began in space group C2/m with 9 atoms in the primitive cell, and ended within 0.03 Å of the higher symmetry of space group Fm-3m.", "The crystal lies 37 meV per atom above another structure of this formula, one built by analogy with a form of La₂SO₆, in space group C2/c."]}, "run_times": {"this_property": ["Our DFT code, r²SCAN single point with Bader charges (9 atoms, 7×7×7 k-mesh): 19 s on 4 vCPUs (Intel Xeon)."]}}